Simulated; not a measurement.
{"formula": "TbFe2Al10", "space_group": "Cmcm", "property": "magnetic moments under pressure", "method": {"name": "r²SCAN, from cells of slightly less and more volume with the shape and atoms relaxed, at 0 K", "program": "our DFT code", "known_error": "In our tests of r²SCAN on three strongly magnetic metals, the net moment's fall with pressure was within 12% of the measured one in two of them, but three times too small in YFe₂, and in 29 crystals whose d ln m/d ln V was 1 or more, another meta-GGA found no magnetic order in half, and typically differed by a factor of two in the rest; none of those tests used our PAW files with 4f in the core."}, "notes": ["The remaining notes are on the crystal's structure and ground state.", "Tb is calculated as trivalent, with its 4f electrons held in the core, so their moment and levels are left out. Its PAW file is pslibrary's, regenerated with an added f projector that was set by agreement with VASP."], "caution": "The crystal's structure or ground state is in some doubt; see the notes after the results.", "values": {"log_moment_slope_with_log_volume": 13.1, "hydrostatic_bulk_modulus_GPa": 103}, "structure": {"cell": {"a": 8.882, "b": 10.088, "c": 8.915}, "sites": [["Tb", "4c", 0, 0.1247, 0.25], ["Fe", "8d", 0.25, 0.25, 0], ["Al", "8e", 0.2275, 0, 0], ["Al", "8f", 0, 0.1598, 0.5973], ["Al", "8f", 0, 0.3756, 0.0509], ["Al", "8g", 0.1505, 0.6287, 0.25], ["Al", "8g", 0.2282, 0.3603, 0.25]], "relaxed_in": "r²SCAN", "starting_structure": "a calculated one from the Materials Project"}, "ground_state": {"method": "r²SCAN", "program": "our DFT code", "energy_above_hull_meV_per_atom": 0, "magnetic_order_without_4f_moments": "antiferromagnetic"}, "notes_on_the_results": {"notes": ["With 2% less and more volume (steps of 0.02 in ln V), and the shape and atoms relaxed, in the same magnetic order, the pressure changes by +2.15 and −1.95 GPa, which is a bulk modulus of 103 GPa. Each 1% of volume changes a by 0.33%, b by 0.30% and c by 0.37%.", "The integral of the spin density's size, which is 0.19 μB per atom, changes by −28.89% when squeezed and by +23.64% when stretched, so d ln m/d ln V is 13.13.", "The remaining notes are on the crystal's structure and ground state.", "Only some starts reach its moments, and DFT often gives such a metal moments that the real one lacks, so this one's may not be real."]}, "run_times": {"this_property": ["Our DFT code, r²SCAN relaxation in a fixed cell, 7 runs (52 atoms, 120 k-points, spin-polarised): from 2.2 min (2 steps) to 3.7 min (4 steps) on 16 vCPUs (AMD EPYC), summing to 19 min."]}}